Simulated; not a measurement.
{"formula": "CuRuTeO6", "space_group": "C2/c", "property": "dielectric response", "method": {"name": "PBEsol+U (U = 7 eV on Cu and 3.5 eV on Ru) perturbation theory, at 0 K, in its magnetic order", "program": "dft", "known_error": "In our tests of PBEsol on magnetic insulators, nearly all with a U, the electronic permittivity was typically 17% above the measured one (17 crystals, whose mean errors ran from 5 to 40%), and the static one typically 15% off, mostly too high, and at worst by about 43% (19, many measured at room temperature), but no tested crystal had a moment on a 4d or 5d metal."}, "notes": ["HSE06, or a U, can also open a gap in a crystal that is really a metal, and an insulator's response then doesn't apply to it.", "The indices and the reflectance, at normal incidence, hold well below the gap and above the vibrations, and the polarisability is by Clausius and Mossotti's relation. A single permittivity is a mean over directions, and the single index and the reflectance follow from the mean electronic permittivity. The principal indices are listed lowest first, and the birefringence is their spread.", "Tensors have x along a and y in the plane of a and b, and a Born tensor is that of the atom at its site's listed position, with a row for each direction of the field. An element's sites are numbered in the structure's order.", "The listed frequencies are harmonic, at Γ and transverse, with each degenerate set given once. Stability away from Γ wasn't calculated.", "The remaining notes are on the crystal's structure and ground state.", "r²SCAN binds monovalent Cu in oxides too weakly against divalent Cu and the metal, by about 0.1 eV for each Cu atom in our test against measurement. So it makes Cu₂O unstable against CuO and Cu, though the real one is stable.", "Without a U, r²SCAN can turn an insulating oxide or halide with moments into a metal.", "The magnetic orders were compared without spin–orbit coupling, which is strong on Ru, and can change which is lowest.", "r²SCAN can give a metal moments that are too large, or that the real one lacks, and can choose the wrong order."], "caution": "Some of these results are doubtful; see the notes after them.", "structure": {"cell": {"a": 5.215, "b": 8.728, "c": 8.913, "beta": 94.05}, "sites": [["Cu", "4a", 0, 0, 0], ["Ru", "4e", 0, 0.3294, 0.25], ["Te", "4e", 0, 0.6646, 0.25], ["O", "8f", 0.1331, 0.4979, 0.134], ["O", "8f", 0.1629, 0.1793, 0.6317], ["O", "8f", 0.1684, 0.1706, 0.1306]], "relaxed_in": "r²SCAN", "starting_structure": "a calculated one from the Alexandria database"}, "values": {"static_permittivity": 15.1, "electronic_permittivity": 7.61, "ionic_permittivity": 7.49, "refractive_index": 2.76, "principal_refractive_indices": [2.454, 2.886, 2.913], "birefringence": 0.459, "reflectance_below_the_gap": 0.219, "electronic_polarisability_Å3_per_formula_unit": 16.6, "static_permittivity_tensor": [[17.7, 0, 1.0], [0, 14.8, 0], [1.0, 0, 12.9]], "electronic_permittivity_tensor": [[8.29, 0, -0.29], [0, 8.48, 0], [-0.29, 0, 6.06]], "born_charges_e": [{"site": "Cu", "mean": 2.61, "tensor": [[2.51, 0.24, -0.12], [0.53, 2.07, 0.11], [-0.33, 0.18, 3.23]]}, {"site": "Ru", "mean": 3.77, "tensor": [[4.87, 0, 1.31], [0, 4.06, 0], [0.36, 0, 2.37]]}, {"site": "Te", "mean": 5.39, "tensor": [[6.84, 0, -0.68], [0, 5.91, 0], [0.83, 0, 3.42]]}, {"site": "O1", "mean": -1.81, "tensor": [[-1.73, -0.28, 0.54], [-0.32, -2.21, 0.6], [0.75, 0.22, -1.5]]}, {"site": "O2", "mean": -2.13, "tensor": [[-3.32, 0.8, -0.53], [0.62, -1.81, -0.14], [-0.66, -0.21, -1.27]]}, {"site": "O3", "mean": -1.93, "tensor": [[-2.07, 0.42, -0.27], [0.63, -1.99, -0.81], [-0.52, -0.63, -1.74]]}], "infrared_active_frequencies_cm-1": [111, 119, 158, 169, 188, 194, 207, 220, 232, 260, 302, 303, 329, 339, 347, 495, 497, 513, 531, 560, 572, 578, 590, 622, 630, 642, 658], "permittivity_that_each_adds": [0.89, 0.12, 0.62, 0.03, 0.41, 0.36, 0.1, 0.03, 0.17, 0.15, 0.42, 0.74, 0.03, 0.07, 0.0, 1.0, 1.37, 0.1, 0.01, 0.01, 0.06, 0.55, 0.2, 0.02, 0.0, 0.03, 0.01], "other_optical_frequencies_cm-1": [64, 70, 138, 155, 256, 261, 282, 303, 311, 343, 360, 373, 491, 494, 511, 515, 533, 546, 578, 615, 620, 629, 653, 675], "highest_polar_longitudinal_frequency_cm-1": 684}, "ground_state": {"method": "r²SCAN", "program": "dft", "energy_above_hull_meV_per_atom": 72, "magnetic_order": "ferromagnetic"}, "notes_on_the_results": {"notes": ["In r²SCAN the gap is under 0.3 eV, so the crystal was relaxed again in PBEsol+U, with a U of 7 eV on Cu and 3.5 eV on Ru. These results are for that crystal, and the structure that is given is the one from which it began. The new cell is 0.2% larger, and its gap on the k-mesh is 0.51 eV.", "The k-mesh may be coarse for the vibrations. It wasn't refined further, since a small error in their forces would change the static permittivity by under 4%.", "The least direct gap is only 0.65 eV in PBEsol+U, whose gaps are usually too narrow, so the electronic permittivity and the figures that grow with it may be too large. In our tests r²SCAN's ε∞ was 7% above measurement in GaAs, but 29% in Cu₂O, whose band edge has d states.", "Of the 7.49 that the ions add to the mean permittivity, 1.37 comes from the vibration at 497 cm⁻¹ (kinetic energy 86% O and 12% Ru), 1.00 from that at 495 cm⁻¹ (86% O) and 0.89 from that at 111 cm⁻¹ (93% Cu). The polar vibrations' mean frequency, weighted by what each adds and taken over inverse squares, is 215 cm⁻¹.", "The lowest optical vibration's kinetic energy is 37% Te, 35% Ru and 29% O, and the highest one's 81% O and 11% Ru.", "The crystal has no gap in r²SCAN, and a separate run found one of 1.00 eV in HSE06. That gap is without spin–orbit coupling, which could narrow or close it.", "With so narrow a gap the electronic permittivity can be far off.", "The structure's symmetry forbids piezoelectricity.", "The remaining notes are on the crystal's structure and ground state.", "The crystal's relaxation began in space group P-31c with 18 atoms in the primitive cell, and didn't keep that symmetry."]}, "run_times": {"this_property": ["PBEsol+U single point, 9 runs (spin-polarised): from 18 s (18 atoms, 245 k-points) to 90 s (72 atoms, 54 k-points) on 16 vCPUs, summing to 7.2 min.", "PBEsol+U search for the lowest filling of the orbitals (72 atoms, 6 k-points, spin-polarised, light settings): 38 min on 16 vCPUs (Intel Xeon).", "PBEsol+U relaxation, 2 runs (72 atoms, spin-polarised): 71 s (36 k-points, 2 steps) and 2.9 min (24 k-points, 16 steps) on 16 vCPUs (Intel Xeon).", "PBEsol+U single point with band energies, 2 runs (18 atoms, 245 k-points, spin-polarised): 19 s (bands at 56 k-points) and 47 s (bands at 183 k-points) on 16 vCPUs (Intel Xeon).", "PBEsol+U DFPT Γ-point phonons, permittivity and Born charges with their ground state (18 atoms, 245 k-points, further k-points of its own for the field's response, spin-polarised): 8.4 min on 16 vCPUs (Intel Xeon).", "Together these used 16 vCPU-hours."]}}